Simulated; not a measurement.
{"formula": "BaMg5Sb4", "space_group": "P-3m1", "property": "phonon spectrum", "method": {"name": "harmonic phonons by finite displacements in r²SCAN+rVV10", "program": "The DFT code for the forces and phonopy 4.13 for the interpolation, with our own scripts for the force constants and sums", "known_error": "In our tests of r²SCAN on insulators without moments, the highest optical frequency at Γ, without any longitudinal shift, was typically 1.3% from the measured one (91 crystals) and the entropy at 298 K 1.2% (62), with nine in ten within about 6 and 4%, but one soft polar mode was 30% too low."}, "notes": ["The force constants are from frozen waves at 4 distinct wavevectors, on a superlattice that is at least 9 Å across.", "The LO–TO splitting is from Born charges and ε∞ found by perturbation theory with r²SCAN.", "The optical frequencies at Γ are without the shift of the longitudinal modes.", "On a superlattice under 10 Å across the displacements may be off by 5% or more, since it has few of the long waves on which they rest.", "The sums over the modes are given whether or not the crystal survives to each temperature, and leave out anharmonicity and thermal expansion.", "An instability between the calculated wavevectors could be missed, as could a weak one to a uniform strain.", "The Debye temperature is that of a Debye spectrum with the same mean frequency, and can lie far from the usual one, which rests on the sound waves.", "The dispersion's lines are in the reciprocal axes of the conventional cell, and run from Γ up to the wave that doubles the primitive cell. A point with * is interpolated, which is least sure for the lowest branches, and can make a real mode imaginary. At ζ = 0 the longitudinal modes have their shift for that direction. On a superlattice under 10 Å across, a low mode with * can be off by half or more, as one was in our test of HfVGe.", "The values leave out spin–orbit coupling.", "The remaining notes are on the crystal's structure and ground state.", "Without spin–orbit coupling, a narrow gap in r²SCAN+rVV10 of a compound of Sb, Te, Hg or Tl can be too wide as well as too narrow.", "With spin–orbit coupling a gap in r²SCAN+rVV10 is usually too narrow, so it needn't be nearer the real one than the gap without."], "structure": {"cell": {"a": 4.663, "c": 15.392}, "sites": [["Ba", "1a", 0, 0, 0], ["Mg", "1b", 0, 0, 0.5], ["Mg", "2d", "1/3", "2/3", 0.2043], ["Mg", "2d", "1/3", "2/3", 0.6674], ["Sb", "2d", "1/3", "2/3", 0.3939], ["Sb", "2d", "1/3", "2/3", 0.8554]], "relaxed_in": "r²SCAN+rVV10", "starting_structure": "a calculated one, made by putting other elements into a structure from the Materials Project or the Crystallography Open Database and relaxing it with the learned potential PET-OMat"}, "values": {"has_imaginary_modes": false, "highest_frequency_cm-1": 289, "optical_frequencies_at_gamma_cm-1": [45, 45, 48, 48, 75, 75, 80, 89, 89, 90, 111, 111, 122, 125, 175, 219, 219, 220, 220, 220, 227, 242, 242, 242, 242, 248, 257], "highest_longitudinal_frequency_at_gamma_cm-1": 258, "frequencies_at_zone_boundary_cm-1": {"A": [18, 18, 30, 30, 45, 48, 61, 61, 68, 68, 91, 91, 110, 111, 111, 116, 140, 198, 219, 219, 220, 220, 221, 228, 242, 242, 243, 243, 257, 258], "L": [43, 53, 62, 68, 71, 76, 81, 86, 86, 96, 105, 107, 109, 120, 124, 125, 129, 140, 192, 195, 201, 207, 210, 212, 238, 240, 252, 259, 271, 288], "M": [47, 51, 52, 67, 76, 84, 84, 88, 88, 92, 101, 105, 109, 121, 122, 127, 129, 140, 193, 195, 201, 207, 210, 212, 238, 240, 253, 259, 269, 289]}, "dispersion_cm-1": {"(ζ, 0, 0)": {"ζ = 0": [0, 0, 0, 45, 45, 48, 49, 75, 75, 80, 89, 90, 93, 111, 122, 125, 135, 175, 219, 219, 220, 220, 227, 238, 242, 242, 242, 248, 257, 258], "ζ = 1/4*": [34, 45, 50, 55, 67, 67, 78, 79, 85, 92, 97, 104, 106, 108, 118, 122, 137, 142, 202, 206, 214, 216, 217, 217, 240, 241, 252, 257, 264, 274], "ζ = 1/2": [47, 51, 52, 67, 76, 84, 84, 88, 88, 92, 101, 105, 109, 121, 122, 127, 129, 140, 193, 195, 201, 207, 210, 212, 238, 240, 253, 259, 269, 289]}, "(ζ, ζ, 0)": {"ζ = 0": [0, 0, 0, 45, 45, 48, 49, 75, 75, 80, 89, 90, 93, 111, 122, 125, 135, 175, 219, 219, 220, 220, 227, 238, 242, 242, 242, 248, 257, 258], "ζ = 1/3*": [62, 67, 67, 78, 79, 79, 84, 94, 94, 100, 107, 110, 114, 114, 121, 121, 128, 128, 186, 186, 193, 193, 223, 231, 251, 253, 253, 254, 263, 263], "ζ = 1/2": [47, 51, 52, 67, 76, 84, 84, 88, 88, 92, 101, 105, 109, 121, 122, 127, 129, 140, 193, 195, 201, 207, 210, 212, 238, 240, 253, 259, 269, 289]}, "(0, 0, ζ)": {"ζ = 0": [0, 0, 0, 45, 45, 48, 48, 75, 75, 80, 89, 89, 93, 111, 111, 122, 140, 199, 219, 219, 220, 220, 220, 229, 242, 242, 242, 242, 257, 258], "ζ = 1/4*": [11, 11, 23, 37, 37, 56, 56, 67, 72, 72, 90, 90, 102, 111, 111, 120, 140, 198, 219, 219, 220, 220, 220, 228, 242, 242, 243, 243, 257, 258], "ζ = 1/2": [18, 18, 30, 30, 45, 48, 61, 61, 68, 68, 91, 91, 110, 111, 111, 116, 140, 198, 219, 219, 220, 220, 221, 228, 242, 242, 243, 243, 257, 258]}}, "density_of_states": {"bin_width_cm-1": 20, "percent_of_modes": [0, 2, 8, 12, 14, 13, 11, 1, 0, 7, 10, 5, 12, 6, 1]}, "mean_frequency_cm-1": 147, "mean_frequency_by_element_cm-1": {"Ba": 84, "Mg": 197, "Sb": 101}, "debye_temperature_of_the_mean_frequency_K": 283, "widest_gap_cm-1": 0, "zero_point_energy_meV_per_atom": 27.4, "vibrational_free_energy_meV_per_atom": {"50 K": 27, "100 K": 21, "200 K": -2, "298 K": -35, "600 K": -183, "1000 K": -438}, "vibrational_entropy_J_per_K_mol_atoms": {"50 K": 5.4, "100 K": 14.6, "200 K": 28.5, "298 K": 37.7, "600 K": 54.7, "1000 K": 67.3}, "isochoric_heat_capacity_J_per_K_mol_atoms": {"50 K": 9.4, "100 K": 17.2, "200 K": 22.3, "298 K": 23.7, "600 K": 24.6, "1000 K": 24.8}, "isochoric_specific_heat_at_298_K_J_per_g_K": 0.318, "mean_on_site_force_constant_N_per_m": {"Ba": 63, "Mg": 61, "Sb": 91}, "rms_displacement_along_one_axis_at_298_K_Å": {"Ba": 0.106, "Mg": 0.129, "Sb": 0.107}, "rms_displacement_along_one_axis_at_0_K_Å": {"Ba": 0.04, "Mg": 0.065, "Sb": 0.041}, "rms_displacement_by_axis_at_298_K_Å": {"Ba": {"c": 0.105, "perpendicular to c": 0.107}, "Mg": {"c": 0.126, "perpendicular to c": 0.13}, "Sb": {"c": 0.101, "perpendicular to c": 0.109}}}, "ground_state": {"method": "r²SCAN+rVV10", "program": "dft", "energy_above_hull_meV_per_atom": 12, "magnetic_order": "none"}, "notes_on_the_results": {"notes": ["The zone's boundary is listed only where a wave doubles the cell. The softest mode there has 62% of its kinetic energy on Sb, 27% on Ba and 11% on Mg, and moves the atoms mostly perpendicular to c.", "The spectrum has no gap wider than 6 cm⁻¹."]}, "run_times": {"this_property": ["r²SCAN+rVV10 single point (10 atoms, 288 k-points): 20 s on 4 vCPUs (AMD EPYC).", "r²SCAN+rVV10 single point, 39 runs: from 20 s (10 atoms, 288 k-points) to 56 s (20 atoms, 144 k-points) on 16 vCPUs (AMD EPYC), summing to 24 min.", "r²SCAN DFPT permittivity and Born charges with their ground state (10 atoms, 72 k-points, 484-point k-mesh for the density and further k-points of its own for the field's response): 78 s on 16 vCPUs (AMD EPYC).", "phonopy, phonon spectrum and thermal properties from given force constants (10 atoms): 3 s on 4 vCPUs (AMD EPYC).", "phonopy, phonon density of states from given force constants (10 atoms): 3 s on 4 vCPUs (AMD EPYC).", "phonopy, phonon dispersion from given force constants (10 atoms): 2 s on 4 vCPUs (AMD EPYC).", "Together these used 6.8 vCPU-hours."]}}